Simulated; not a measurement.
{"formula": "AgHP2O6", "space_group": "C2/c", "property": "band gap", "method": {"name": "HSE06, without phonons or spin–orbit coupling, but for the values that name the coupling", "program": "dft", "known_error": "In our tests on crystals other than halides to which it gave 4 to 6 eV, HSE06 missed 14 measured band gaps by 0.4 eV on average, nearly always too narrow, and 28 edges of absorption by as much, either way."}, "notes": ["Coordinates of k are in the reciprocal axes of the conventional cell."], "caution": "The crystal's structure or ground state is in some doubt; see the notes after the results.", "structure": {"cell": {"a": 11.182, "b": 9.593, "c": 4.623, "beta": 110.19}, "sites": [["Ag", "4e", 0, 0.0909, 0.25], ["H", "4e", 0, 0.6993, 0.25], ["P", "8f", 0.176, 0.4071, 0.6466], ["O", "8f", 0.0822, 0.2938, 0.6412], ["O", "8f", 0.1382, 0.4566, 0.2966], ["O", "8f", 0.1871, 0.125, 0.2114]], "relaxed_in": "r²SCAN+rVV10", "starting_structure": "a calculated one from the Alexandria database"}, "values": {"band_gap_eV": 4.04, "gap_type": "indirect", "valence_top_at": "zone-boundary point k = (1, 0, 0)", "conduction_bottom_at": "Γ", "least_direct_gap_eV": 4.33, "least_direct_gap_at": "Γ", "band_gap_with_spin_orbit_eV": 4.01}, "ground_state": {"method": "r²SCAN+rVV10", "program": "dft", "energy_above_hull_meV_per_atom": 21, "band_gap_eV": 2.73, "magnetic_order": "none"}, "notes_on_the_results": {"notes": ["The gap with spin–orbit coupling is HSE06's, less the 0.03 eV that the coupling takes from the gap in r²SCAN on this structure.", "The remaining notes are on the crystal's structure and ground state.", "The crystal's strongest bonds, judged by their lengths, formed layers before its relaxation, and now form a three-dimensional network."]}, "run_times": {"this_property": ["HSE06 single point with band energies (20 atoms, 36 k-points, bands at 4 k-points): 18 s on 16 vCPUs (Intel Xeon).", "r²SCAN single point (20 atoms, 36 k-points): 5 s on 4 vCPUs (AMD EPYC).", "r²SCAN single point (20 atoms, 168 k-points): 6 s on 16 vCPUs (Intel Xeon).", "r²SCAN single point with band energies (20 atoms, 36 k-points, bands at 105 k-points): 5 s on 16 vCPUs (AMD EPYC).", "r²SCAN single point with band energies (20 atoms, 36 k-points, bands at 10 k-points): 12 s on 4 vCPUs (Intel Xeon).", "r²SCAN+SOC single point with band energies (20 atoms, 36 k-points, with a search for the band edges over many further k-points): 8 s on 16 vCPUs (AMD EPYC).", "Together these used 11 vCPU-minutes.", "Of these, the runs added for a study of the band edges with spin–orbit coupling (methods run: r²SCAN, r²SCAN+SOC) used 6.2 vCPU-minutes.", "A calculation may also rest on runs that weren't added for it."]}}